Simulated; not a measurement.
{"step": "Mo(CH2CHCH2)4* → Mo(CH2CHCH2)3* + CH2CHCH2*", "covered_by": "NH*, 16 in the cell, or 9.1 a nm²", "face": "Mo(110)", "about": "Part of a network of reactions for the thermal atomic layer deposition of Mo on itself. The slab was cut from the crystal at rev-vdW-DF2's lattice (a = 3.149 Å), and is 6.7 Å thick, with its lowest 50% of atoms held. In rev-vdW-DF2's tests of this slab with Cl, CO and an adatom, a finer k-mesh than the energies' moved an energy of adsorption by up to 0.03 eV (1.5%), a wider cell (where the site was the same) by 0.02 eV (0.8%), and more held layers by 0.02 eV (0.9%), where the percentages are of those energies' mean size. ", "method": "Plane-wave PAW DFT in our DFT code. rev-vdW-DF2 made the structures and vibrations, from starts that learned potentials proposed, and r²SCAN+rVV10, optB88-vdW and RPBE are single points on those structures. optB88-vdW is close kin to rev-vdW-DF2, so their agreement shows little. RPBE has no dispersion, so it binds large fragments too weakly, to the slab and to each other. A star marks what is adsorbed. Energies are electronic, with no zero-point energy unless they say so. PET-MAD ran with D3 dispersion. The slab is Mo100, with its lowest 50 atoms held, in a cell of 1.75 nm² by 27.5 Å, with a dipole correction. Its k-mesh is 2×2 shifted for structures and 3×3 for energies, which are extrapolated from a Gaussian smearing of 0.2 eV. Each energy had a search for lower electronic states. rev-vdW-DF2's also tested for a magnet, and the other methods have spin only where it found one. In a bond or a structure the slab's atoms are marked (s) and the layer's (l), and z is from the slab's highest atom under the layer alone. Atoms count as bonded within 1.22 times the sum of their covalent radii plus 0.1 Å, and hollows of different stacking aren't told apart. Wavenumbers are with the slab held still, so by the reduced mass the stretch of a bond to one of its atoms is too low, by up to about half where that atom is much the lighter. The layer is held still too, so the stretch of a heavy atom's bond to one of its light atoms can be several times too low. The layer's copies are spectators, and whatever the equation names is added to them. Every structure has that same count, which stay whole on the slab but are arranged anew, and its energy is taken against the layer alone, as its own search arranged it, which needn't be the lowest way. What is added can squeeze the spectators into the rest of a small cell, which can cost more than on a wide face at this coverage. Only a metal atom that is added, bare or in a complex, may bond to spectators, and not if one of its ligands is their like. Any other bond to one counts as another species, and so as another step. Whether such a layer would form, or last at a process's temperature, isn't tested here. Each reactant and product is at its lowest found, in a cell of its own with the whole layer. But Mo(CH2CHCH2)4* was sought by landing the free molecule, so a lower form may lie behind a barrier. A path may pass through such a form, and the values still count from the given one.", "the_layer_alone_in_rev-vdW-DF2": {"copies_by_their_bonds": {"N to 3 Mo": 11, "N to 4 Mo": 5}}, "search": "The learned potential PET-MAD began 32 scans, tried tops in 64 further arrangements of the spectators, and refined the lowest. DFT tried 3 of its lowest paths, and a lower one may exist. Moves between sites, of the spectators too, are taken to be faster than the step.", "known_errors": ["Against 15 barriers of small molecules on Ru, Rh, Ir and NiAl, derived from measurements (three are those of functionals that match molecular beams, one of them RPBE), the mean absolute error was 0.41 eV (46% of the mean size) in rev-vdW-DF2, 0.50 (55%) in r²SCAN+rVV10, 0.35 (39%) in optB88-vdW and 0.16 (18%) in RPBE. On average rev-vdW-DF2 put the 7 from the gas 0.56 eV (77%) too low, the 5 splittings on the surface 0.29 eV (31%) too low and the 3 recombinations 0.28 eV (22%) too high. In rev-vdW-DF2, 29 differences between them of over 0.2 eV (0.87 on average) were 58% off, and 86% had the right sign. So rev-vdW-DF2 missed our pass mark (0.2 eV and 25%, with differences under 50% off and 85% right in sign). RPBE met it. Trends between faces are barely tested. No measured case had a halogen, a precursor or a large ligand, or was on Mo or a silicide.", "In all 26 whole reactions that were checked against tabulated enthalpies (of metal halides, carbonyls and RuO₄), all four methods put the way from the gaseous precursor to the film too far uphill, by a mean 1.6 to 1.9 eV a molecule (47% to 57% of the mean size). Their spread doesn't show this error, and how it's shared among the steps is unknown.", "That check is of clean faces. Among spectators only two values were checked, water's binding among O on Ru and CO's barrier to burning among O on Rh (with 0.44 of a layer, against the measured 0.5), and the mean absolute error was 0.18 eV (20% of the mean size) in rev-vdW-DF2, 0.33 (37%) in r²SCAN+rVV10, 0.18 (21%) in optB88-vdW and 0.27 (30%) in RPBE. These are too few for a pass.", "A lower arrangement may exist. A fragment that is no step's reactant has seldom had such a start.", "Of 161 random states and tops on covered faces, a search twice as long from another seed found one lower by over 0.1 eV for 29 (18%), by 1.12 eV at most, and only a higher one for 25. It found one for 1 of the 2 that had none.", "In 14 random cases with no spin in the narrower cells, VASP's r²SCAN+rVV10 gave the saddles' heights over their two ends within 0.008 eV of this program's on average (1.0% of their mean size), and 0.04 eV at worst."], "outcome": "The top is a saddle that was converged on DFT's forces, with a negative curvature along its mode. DFT relaxations from its two sides gave the structures before and after it. Those could stop at 0.05 eV/Å, so either may be a shelf and no true minimum.", "top_above_the_reactants_eV": {"covered": {"rev-vdW-DF2": 0.63, "r²SCAN+rVV10": 0.55, "optB88-vdW": 0.69, "RPBE": 0.74, "range": "0.19 eV, 29% of their mean size (0.14 eV without RPBE)"}, "clean": {"rev-vdW-DF2": 0.66, "r²SCAN+rVV10": 0.64, "optB88-vdW": 0.55, "RPBE": 0.44}}, "top_above_the_free_molecule_eV": {"covered": {"r²SCAN+rVV10": -1.41, "optB88-vdW": -0.51, "RPBE": 1.99, "signs": "differ, but only by RPBE's"}, "clean": {"rev-vdW-DF2": -1.75, "r²SCAN+rVV10": -2.31, "optB88-vdW": -1.61, "RPBE": 0.17}}, "rise_of_the_top_from_the_clean_face_eV": {"r²SCAN+rVV10": 0.9, "optB88-vdW": 1.1, "RPBE": 1.82, "signs": "agree"}, "rates": {"about": "By transition-state theory, at kT/h over the highest in free energy of the top and the two sides, with no tunnelling, diffusion or count of equivalent paths. Where two fragments meet, a constant is per site, and is to be multiplied by both coverages. The adsorbate's atoms vibrate harmonically on a rigid slab, with imaginary modes and those under 50 cm⁻¹ raised to that, which understates the entropy of what is loosely bound. They leave out the layer's own vibrations and the entropy of its arrangements. The products apart have no energy here, so no rise to them is counted.", "°C": [200, 300, 400], "forward": {"rev-vdW-DF2_zero_point_change_to_the_top_eV": -0.02, "rev-vdW-DF2_prefactor_over_the_top_at_300_°C_per_s": "1.9e+13", "log10_rate_constant_per_s": {"rev-vdW-DF2": [6.7, 7.9, 8.8], "r²SCAN+rVV10": [7.6, 8.7, 9.4], "optB88-vdW": [6.0, 7.4, 8.3], "RPBE": [5.6, 7.0, 8.0], "range": [2.0, 1.7, 1.4], "range_without_RPBE": [1.6, 1.3, 1.1]}}, "from_the_gas": {"about": "Of an ideal gas that is trapped at every collision, and then either leaves or takes this step, on 15 sites a nm². It assumes a free way to where the path begins, which may be a ready hole in the layer, so the real chance may be orders of magnitude lower.", "collisions_per_site_and_s_at_10_Pa": [5000.0, 4500.0, 4200.0], "log10_chance_per_collision_if_the_way_in_is_free": {"rev-vdW-DF2": [0.0, 0.0, 0.0], "r²SCAN+rVV10": [0.0, 0.0, 0.0], "optB88-vdW": [0.0, 0.0, 0.0], "RPBE": [-22.9, -19.5, -17.0], "range": [22.9, 19.5, 17.0], "range_without_RPBE": [0.0, 0.0, 0.0]}}}, "in_rev-vdW-DF2": {"apart": {"Mo(CH2CHCH2)4*": "C to 2 Mo; C to 1 Mo (×2); C to 3 Mo (×2); H to 1 Mo (×2)"}, "along_the_path": {"before": {"eV_against_the_top_on_the_structures_mesh": -0.54, "parting_Mo1–C10_Å": 2.23, "bonded": "C to 3 Mo (×3); C to 1 Mo (×2); H to 1 Mo"}, "top": {"eV_against_the_top_on_the_structures_mesh": 0.0, "parting_Mo1–C10_Å": 2.72, "bonded": "C to 3 Mo (×2); C to 1 Mo (×3); C to 2 Mo"}, "after": {"eV_against_the_top_on_the_structures_mesh": -0.28, "parting_Mo1–C10_Å": 3.47, "bonded": "C to 3 Mo (×2); H to 1 Mo; C to 1 Mo (×2); C to 2 Mo (×2)"}}, "at_the_top": {"bonds_to_the_slab_Å": {"C2–Mo(s)": [2.4, 2.41, 2.57], "C5–Mo(s)": [2.33], "C7–Mo(s)": [2.34, 2.52, 2.54], "C10–Mo(s)": [2.51], "C13–Mo(s)": [2.22], "C15–Mo(s)": [2.35, 2.49]}, "own_bonds_Å": {"Mo1–C2": 2.55, "Mo1–C5": 2.14, "C2–C5": 1.51, "C5–C7": 1.48, "C10–C13": 1.44, "C13–C15": 1.5, "Mo1–C18": 2.23, "Mo1–C21": 2.24, "C18–C21": 1.42, "Mo1–C23": 2.24, "C21–C23": 1.42, "Mo1–C26": 2.26, "Mo1–C29": 2.23, "C26–C29": 1.42, "Mo1–C31": 2.24, "C29–C31": 1.43}, "bader_charge_e": -1.66, "bader_charges_e": {"Mo1": 1.31, "C2": -0.43, "C5": -0.31, "C7": -0.38, "C10": -0.33, "C13": -0.21, "C15": -0.38, "C18": -0.21, "C21": -0.11, "C23": -0.19, "C26": -0.22, "C29": -0.11, "C31": -0.19}, "work_function_eV": {"the_layer_alone": 3.08, "with_it": 3.26}, "moment_of_the_cell_μB": 0.49, "wavenumbers_cm-1": "359i 40 45 56 97 112 123 135 156 180 197 213 242 253 305 322 328 337 342 353 358 363 374 388 400 409 429 461 505 520 548 564 575 593 618 641 668 679 714 733 754 768 824 830 850 857 893 894 897 900 904 938 945 963 969 986 994 1001 1057 1091 1138 1160 1172 1180 1186 1188 1207 1283 1306 1324 1354 1368 1375 1379 1391 1436 1440 1447 1461 2667 2721 2737 2802 2857 2900 2910 2971 2980 2982 2996 3008 3051 3062 3063 3074 3074 3076 3086 3216", "to_the_nearest_spectators_Å": ["H4–N(l) 2.24", "H8–N(l) 2.27", "H11–N(l) 2.37"], "structure_Å": "Mo1 0.00 0.00 3.91; C2 -0.22 -1.26 1.71; H3 -0.20 -2.35 1.96; H4 -1.13 -0.91 2.28; C5 1.07 -0.64 2.18; H6 1.16 0.46 1.98; C7 2.31 -1.30 1.73; H8 3.19 -0.77 2.13; H9 2.39 -2.36 2.06; C10 -0.95 1.79 2.10; H11 -1.99 1.94 2.39; H12 -0.64 0.77 1.92; C13 -0.07 2.92 1.97; H14 -0.44 3.85 2.40; C15 1.42 2.79 1.80; H16 1.92 2.05 2.46; H17 1.88 3.77 2.05; C18 0.26 1.85 5.14; H19 -0.59 2.24 5.71; H20 0.73 2.58 4.47; C21 1.05 0.81 5.72; H22 0.80 0.41 6.70; C23 2.00 0.16 4.90; H24 2.53 -0.72 5.28; H25 2.58 0.75 4.18; C26 -2.00 -0.53 4.83; H27 -2.58 0.24 5.34; H28 -2.57 -1.10 4.09; C29 -0.95 -1.18 5.55; H30 -0.75 -0.91 6.59; C31 -0.06 -2.04 4.83; H32 0.80 -2.44 5.36; H33 -0.47 -2.71 4.07; Mo(s) -0.37 -3.09 -0.09; Mo(s) -1.59 -0.55 -0.14; Mo(s) 1.14 -0.53 -0.15; Mo(s) 2.35 -3.07 -0.09; Mo(s) 3.80 -0.48 -0.14; Mo(s) 0.19 2.18 -0.11; Mo(s) 2.87 2.11 -0.10; N(l) -3.02 -1.38 1.16; N(l) 5.17 -1.35 1.16; N(l) -3.77 2.89 1.15"}}, "notes": ["The two faces' tops are bound in unlike ways, so their difference includes a change of path.", "In RPBE the reactant lies above the free molecule at this structure, so barriers and rates from that state mean little there."], "doubts": ["The barrier to getting through the layer from the gas has no estimate here, and may be what limits this step."], "run_times": ["a search for a fragment's layers with the learned potential PET-MAD (158 atoms): 1,638 s on 16 vCPUs (AMD EPYC).", "anneals by molecular dynamics, and relaxations with a learned potential, and not DFT (132 atoms): 91 s on one shared H100.", "relaxations with a learned potential, and not DFT (132 atoms): 2 s on one shared H100.", "rev-vdW-DF2 relaxation of a slab in our DFT code, 5 runs (132 atoms): 108 to 165 s each on 16 vCPUs (AMD EPYC).", "rev-vdW-DF2 single point on a slab in our DFT code, with a search for lower electronic states, 2 runs (132 atoms): 95 to 400 s each on 16 vCPUs (AMD EPYC).", "a search for a fragment's poses with the learned potential PET-MAD (133 atoms): 1,931 s on 16 vCPUs (AMD EPYC).", "a search for a step's saddles with the learned potential PET-MAD, 2 runs (133 to 165 atoms): 2,760 to 3,769 s each on 16 vCPUs (AMD EPYC, Intel Xeon).", "a search for a fragment's poses among spectators with the learned potential PET-MAD (165 atoms): 760 s on 16 vCPUs (AMD EPYC).", "rev-vdW-DF2 search for a saddle and its ends in our DFT code, with the learned potential PET-MAD choosing the steps (165 atoms): 6,336 s on 16 vCPUs (Intel Xeon).", "a run of our DFT code that needed more memory, 2 runs (132 to 165 atoms): 260 to 400 s each on 16 vCPUs (AMD EPYC).", "rev-vdW-DF2 single point on a slab in our DFT code, with a search for lower electronic states, 2 runs (132 to 165 atoms): 460 to 560 s each on 32 vCPUs (AMD EPYC, Intel Xeon).", "r²SCAN+rVV10 single point on a slab in our DFT code, with a search for lower electronic states (132 atoms): 609 s on 16 vCPUs (AMD EPYC).", "optB88-vdW single point on a slab in our DFT code, with a search for lower electronic states (132 atoms): 213 s on 16 vCPUs (AMD EPYC).", "RPBE single point on a slab in our DFT code, with a search for lower electronic states (132 atoms): 140 s on 16 vCPUs (AMD EPYC).", "r²SCAN+rVV10 single point on a slab in our DFT code, with a search for lower electronic states (165 atoms): 306 s on 32 vCPUs (AMD EPYC).", "optB88-vdW single point on a slab in our DFT code, with a search for lower electronic states (165 atoms): 238 s on 32 vCPUs (AMD EPYC).", "RPBE single point on a slab in our DFT code, with a search for lower electronic states (165 atoms): 196 s on 32 vCPUs (AMD EPYC).", "rev-vdW-DF2 force constants of an adsorbate by finite differences in our DFT code, 6 runs (165 atoms): 1,410 to 5,164 s each on 16 vCPUs (AMD EPYC, Intel Xeon)."]}